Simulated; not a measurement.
{"formula": "V5Cr4Zn", "space_group": "P4/mmm", "property": "altermagnetism and spin splitting", "method": {"name": "r²SCAN", "program": "dft", "known_error": "Its classing of a given order agreed with a second analysis for all 137 antiferromagnets in our tests, so it is as sure as the calculated order and structure."}, "notes": ["In the calculated order, spins are opposed in all of the Cr2–V3 pairs at 2.49 Å and in all of the Cr1–V1 pairs at 2.56 Å. An element's sites are numbered as they come in the structure. The real crystal's pattern can be another.", "The remaining notes are on the crystal's structure and ground state.", "r²SCAN puts the magnetic metals Cr, Fe and Co too low in energy beside many of their compounds, so one that has been made can seem unstable, most of all where that element is among its competing phases.", "r²SCAN can give a metal moments that are too large, or that the real one lacks, and can choose the wrong order."], "values": {"is_altermagnet": false, "largest_spin_moment_within_a_sphere_μB": 1.74}, "structure": {"cell": {"a": 2.971, "c": 14.677}, "sites": [["V", "1a", 0, 0, 0], ["V", "2g", 0, 0, 0.1994], ["V", "2g", 0, 0, 0.3916], ["Cr", "2h", 0.5, 0.5, 0.0996], ["Cr", "2h", 0.5, 0.5, 0.2999], ["Zn", "1d", 0.5, 0.5, 0.5]], "relaxed_in": "r²SCAN", "starting_structure": "a calculated one from the Alexandria database"}, "ground_state": {"method": "r²SCAN", "program": "dft", "energy_above_hull_meV_per_atom": 43, "magnetic_order": "antiferromagnetic"}, "notes_on_the_results": {"notes": ["It isn't an altermagnet, since a translation takes one spin's atoms to the other's, which makes the two spins' bands the same at every k-point. None of the orders that were searched is one."]}}